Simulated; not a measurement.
{"formula": "Y2Pd5Zn5", "space_group": "Pmmm", "property": "optical response and colour of a metal", "method": {"name": "r²SCAN", "program": "dft", "known_error": "In our tests on 21 metals, its reflectance near 633 nm missed the measured one by 4 percentage points in the median, but by 19 to 28 in copper, TiN and AuAl₂, and in an earlier test by 38 in VN."}, "notes": ["The spectrum is that of independent particles, without local fields or spin–orbit coupling. The free electrons' damping isn't calculated, but taken as 0.1 eV. The transitions between bands are smeared by 0.1 eV, and their lifetimes, which would smooth peaks and dips, are left out.", "A reflectance is a flat surface's at normal incidence, and the colour is that of its mirror reflection in daylight. They and ε are means over polarisations. The film is free-standing and has that mean ε, and the sunlight is AM1.5G. The sphere is far smaller than the wavelength, and a value for a range is a mean over photon energy.", "The lowest plasmon is taken as the first energy at which ε₁ rises through zero with an ε₂ under 2, or under 5 if that zero is sharp. The strongest peak of energy loss can lie far higher. Over 8 eV ε₁ often grazes zero, so the plasmon can be many eV wide, and another zero could have counted. Its energy hasn't been tested against measurement."], "values": {"unscreened_plasma_energy_of_free_electrons_eV": 5.27, "least_unscreened_plasma_energy_over_polarisations_eV": 4.45, "polarisation_of_plasmon_and_onset": "along a", "lowest_plasmon_eV": 11.79, "interband_onset_eV": null, "reflectance_percent": {"450 nm": 44, "550 nm": 57, "633 nm": 65, "650 nm": 66}, "permittivity_at_633_nm": {"ε1": -8.5, "ε2": 10}, "interband_ε2": {"0.5 eV": 72, "0.75 eV": 40, "1 eV": 33, "1.25 eV": 20, "1.5 eV": 14, "2 eV": 9.7, "3 eV": 8.8, "5 eV": 5.9}, "plasmonic_quality_−ε1/ε2_at_633_nm": 0.83, "colour_CIELAB": {"L*": 80, "a*": 2, "b*": 13, "C*": 13}, "sunlight_absorbed_by_an_opaque_piece_percent": 32, "daylight_through_a_10_nm_film_percent": 41, "width_of_hyperbolic_range_eV": 0.0, "absorption_of_a_small_sphere_in_water_um2_per_um3": {"400 to 700 nm": 26, "700 to 1350 nm": 4.3}, "mean_interband_ε2_from_800_to_2500_nm": 33}, "structure": {"cell": {"a": 4.334, "b": 5.182, "c": 9.099}, "sites": [["Y", "1a", 0, 0, 0], ["Y", "1g", 0, 0.5, 0.5], ["Pd", "1d", 0.5, 0, 0.5], ["Pd", "2q", 0, 0, 0.3198], ["Pd", "2r", 0, 0.5, 0.1672], ["Zn", "1f", 0.5, 0.5, 0], ["Zn", "4v", 0.5, 0.2489, 0.25]], "relaxed_in": "r²SCAN", "starting_structure": "a calculated one from the Alexandria database"}, "ground_state": {"method": "r²SCAN", "program": "dft", "energy_above_hull_meV_per_atom": 19, "magnetic_order": "none"}, "notes_on_the_results": {"notes": ["The free electrons' plasma energy is 5.27 eV (6.5 along a, 4.4 along b and 4.6 along c). The plasmon is given for light polarised along a, where the crystal conducts best. That polarisation's ε₁ first rises through zero at 7.12 eV, but with an ε₂ of 2.8 that is too damped to count as a plasmon. With such a loss a zero counts only if its width is under a fifth of its energy, and this one's width is 5.43 eV. The lowest zero that is sharp, or has little loss, is the plasmon at 11.79 eV.", "For light polarised along a, the ε₂ of the transitions between bands is already over 1 at 0.3 eV, the lowest energy that is looked at, so no onset is given. A clear window, in which it stays under 1 just above the plasmon, is looked for only where the plasmon lies under 5 eV.", "At 633 nm, by axis, ε is −13 + 8.3i along a, −6.0 + 11i along b and −7.0 + 11i along c. Depending on the polarisation, it reflects 76% along a, 58% along b and 60% along c, a contrast of 18 points.", "The absorption of a small sphere of it in water has no strong, clear peak between 0.5 and 5 eV, but rises to 92 μm² per μm³ by 5 eV. The sphere's plasmon needs ε₁ near −3.5 and a small ε₂.", "From 2.60 eV to 3.84 eV, ε₁ is negative for one polarisation and positive for another, and that is the widest of several such stretches. But to count as hyperbolic it has to be larger in size than ε₂ in both, and no such range is 0.05 eV wide. Within that stretch it comes nearest at 2.96 eV, where ε is −2.7 + 6.6i along a, 1.4 + 9.3i along b and 0.87 + 9.9i along c."]}, "run_times": {"this_property": ["r²SCAN single point with independent-particle optics (12 atoms, 280 k-points, 140-point k-mesh for the optics, 184 bands, k·p interpolation between the k-points): 1.9 min on 4 vCPUs (AMD EPYC)."]}}